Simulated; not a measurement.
{"formula": "RhIr3ZnB3", "space_group": "Pmmm", "property": "plasma frequency and Fermi velocity", "method": {"name": "r²SCAN", "program": "The DFT code and BoltzTraP2 26.3.1", "known_error": "In our tests on 28 metals, its plasma frequencies missed the measured ones by 13% in the median and were mostly too high, most of all in the magnets Fe and FeSn, at 1.7 and 2.6 times the measured."}, "notes": ["BoltzTraP2 interpolated the bands from 572 irreducible k-points. The sums over the Fermi surface are at 300 K, without spin–orbit coupling. The plasma frequency is Drude's, unscreened. All electrons are taken to have one mean free path λ, which isn't calculated. Correlations that make electrons heavier are left out."], "values": {"plasma_frequency_eV": 5.12, "rms_fermi_velocity_1e5_m_per_s": 6.27, "resistivity_times_mean_free_path_1e-16_ohm_m2": 12.6, "lowest_plasma_frequency_eV": 3.64, "highest_plasma_frequency_eV": 6.04, "resistivity_times_mean_free_path_along_best_axis_1e-16_ohm_m2": 9.08, "resistivity_times_mean_free_path_along_worst_axis_1e-16_ohm_m2": 28.9}, "structure": {"cell": {"a": 2.793, "b": 2.831, "c": 23.05}, "sites": [["Rh", "2q", 0, 0, 0.42], ["Ir", "2r", 0, 0.5, 0.3104], ["Ir", "2s", 0.5, 0, 0.0848], ["Ir", "2t", 0.5, 0.5, 0.1986], ["Zn", "1e", 0, 0.5, 0], ["Zn", "1h", 0.5, 0.5, 0.5], ["B", "2q", 0, 0, 0.2423], ["B", "2r", 0, 0.5, 0.1228], ["B", "2t", 0.5, 0.5, 0.3795]], "relaxed_in": "r²SCAN", "starting_structure": "a calculated one, made by putting other elements into a structure from the Materials Project or the Crystallography Open Database and relaxing it with the learned potential PET-OMat"}, "ground_state": {"method": "r²SCAN", "program": "dft", "energy_above_hull_meV_per_atom": 11, "magnetic_order": "none"}, "notes_on_the_results": {"notes": ["The plasma frequency is 6.04 eV along b, 5.39 along a and 3.64 along c, with a root mean square of 5.12. On their own k-mesh, these sums have 0.29 states per eV and atom at the Fermi level.", "The resistivity times λ is 9.08 × 10⁻¹⁶ Ω m² along b, 10.8 along a and 28.9 along c, with a harmonic mean of 12.6."]}, "run_times": {"this_property": ["r²SCAN single point with band energies, 5 runs (16 atoms, 242 k-points): from 11 s (bands at 108 k-points) to 46 s (bands at 320 k-points) on 16 vCPUs, summing to 2.2 min.", "BoltzTraP2, band interpolation and Boltzmann transport, 3 runs (16 atoms, 14 bands): from 9 s (108 irreducible k-points) to 11 s (572 irreducible k-points) on 4 vCPUs (AMD EPYC), summing to 30 s.", "Together these used 37 vCPU-minutes."]}}